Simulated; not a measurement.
{"formula": "BeSnP2", "space_group": "I-42d", "property": "vacancy", "of": {"defect": "P vacancy", "charge": 0}, "method": {"name": "r²SCAN supercell, relaxed in a fixed cell", "program": "dft", "known_error": "In 25 pure metals the vacancy's energy was 0.3 eV from the measured one on average and up to 1.1 eV off, and five vacancies other than O's in compounds with a gap were 0.2 to 1.1 eV too low; no alloy or metallic compound was checked, and of magnetic compounds only two oxides, whose O vacancies were 0.3 and 0.9 eV too high."}, "notes": ["It is in a supercell of 64 atoms that repeats every 10.8 Å.", "In the compound the chemical potential of P is at most its element's, and wherever it is lower, the vacancy costs less by as much.", "Only the neutral defect was calculated, though in a crystal with a gap a charged one may cost less.", "The values leave out spin–orbit coupling.", "The remaining notes are on the crystal's structure and ground state.", "The gap in r²SCAN is typically 20 to 30% too narrow, by our tests."], "values": {"formation_energy_with_its_atom_put_in_its_element_eV": 2.12, "the_same_with_no_atom_moved_eV": 2.99, "element_as": "black P (space group Cmce; measured enthalpies usually start from red P or else from white P, which lies higher)", "change_of_net_moment_muB": 1.0}, "structure": {"cell": {"a": 5.408, "c": 10.874}, "sites": [["Be", "4a", 0, 0, 0], ["Sn", "4b", 0, 0, 0.5], ["P", "8d", 0.1986, 0.25, 0.125]], "relaxed_in": "r²SCAN", "starting_structure": "a calculated one from the Materials Project"}, "ground_state": {"method": "r²SCAN", "program": "dft", "energy_above_hull_meV_per_atom": 5, "magnetic_order": "none"}, "notes_on_the_results": {"notes": ["Relaxing moves the nearest atoms: 2 Be by 0.42 Å outwards; 2 Sn by 0.31 Å inwards. The only distance that shortens by 0.4 Å or more, to under 3.6 Å, is Sn–Sn, from 3.83 to 3.29 Å.", "The crystal's gap in r²SCAN is 1.21 eV, and the vacancy leaves 1.0 electrons in it, about 0.5 eV above the valence band. Its empty levels lie down to about 0.3 eV under the conduction band.", "A learned potential (PET-OMat) gave DFT its first guess, and found no other low minimum by pushing the atoms around this vacancy. From the undistorted crystal, DFT reached the same energy."]}, "run_times": {"this_property": ["The learned potential PET-OMat, relaxations of a supercell with a vacancy (63 atoms, 1 defect position): 27 s on 16 vCPUs (Intel Xeon).", "r²SCAN relaxation in a fixed cell, 5 runs (9 k-points): from 19 s (63 atoms, 4 steps) to 49 s (63 atoms, spin-polarised, 4 steps) on 16 vCPUs (AMD EPYC), summing to 2.6 min.", "r²SCAN single point, 6 runs (63 atoms, spin-polarised): from 25 s (9 k-points) to 39 s (16 k-points) on 16 vCPUs (AMD EPYC), summing to 3.0 min.", "r²SCAN single point, 2 runs (8 atoms): 6 s (72 k-points) and 6 s (128 k-points) on 4 vCPUs (AMD EPYC).", "Together these used 97 vCPU-minutes.", "Its runs, timed or not, include those on the perfect crystal, but not any shared ones behind its element's energy."]}}